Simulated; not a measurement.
{"formula": "NaZnAsS3", "space_group": "P2_1/m", "property": "refractive index and optical absorption", "method": {"name": "r²SCAN+rVV10 by independent particles, moved to HSE06's gap, without excitons, local fields, phonons or spin–orbit coupling", "program": "dft", "known_error": "In our tests on 54 crystals with direct gaps over 1.2 eV, it missed the refractive index measured below the gap by 3% on average, while Abbe numbers were about a quarter too high, and absorption near the edge was often only half the measured."}, "notes": ["The onsets share the error of HSE06's gap. In our tests on 150 semiconductors to which it gave 1 to 4 eV, HSE06 missed the measured gap by 0.3 eV on average, and was up to about 1 eV too narrow in ionic ones.", "Coordinates of k are in the reciprocal axes of the conventional cell.", "The remaining notes are on the crystal's structure and ground state.", "The gap in r²SCAN+rVV10 is typically 20 to 30% too narrow, by our tests."], "caution": "The crystal's structure or ground state is in some doubt; see the notes after the results.", "values": {"refractive_index_at_long_wavelengths": 2.67, "electronic_permittivity": 7.13, "refractive_index_at_589_nm": 3.04, "refractive_index_at_589_nm_by_polarisation": {"nearly perpendicular to the bc plane": 2.56, "at 4° from c": 3.2, "along b": 3.31}, "birefringence_at_long_wavelengths": 0.453, "birefringence_at_589_nm": 0.749, "abbe_number": null, "onset_of_direct_absorption_at_1_per_μm_eV": 2.18, "onset_above_band_gap_eV": 0.18, "onset_of_direct_absorption_at_10_per_μm_eV": 2.9, "direct_absorption_at_589_nm_per_μm": 0, "efficiency_of_an_ideal_solar_cell_0.5_μm_thick_by_direct_absorption_percent": 16.9}, "structure": {"cell": {"a": 7.082, "b": 3.738, "c": 9.897, "beta": 103.09}, "sites": [["Na", "2e", 0.1248, 0.25, 0.1735], ["Zn", "2e", 0.8508, 0.25, 0.416], ["As", "2e", 0.4263, 0.25, 0.8393], ["S", "2e", 0.521, 0.25, 0.3145], ["S", "2e", 0.7167, 0.25, 0.9862], ["S", "2e", 0.9919, 0.25, 0.6546]], "relaxed_in": "r²SCAN+rVV10", "starting_structure": "a calculated one from the Alexandria database"}, "ground_state": {"method": "r²SCAN+rVV10", "program": "dft", "energy_above_hull_meV_per_atom": 103, "magnetic_order": "none"}, "notes_on_the_results": {"notes": ["Every transition is moved up by 0.52 eV, which makes the least direct gap 2.15 eV, as in HSE06. The band gap in HSE06 is 2.00 eV, and without phonons nothing is absorbed between the two.", "The transition across r²SCAN+rVV10's least direct gap, at the zone-boundary point k = (0, 0, 0.5), is weak: its Kane energy 2|p|²/m is 0.96 eV, as a mean over polarisations. The first transition at that point whose mean Kane energy is 1 eV or more lies 0.91 eV higher.", "Some polarisation reaches 1 per μm at 2.15 eV, and at 3.06 eV all of them do, a spread of 0.92 eV. The first polarisation lies at 4° from c and the last perpendicular to the bc plane, 88° apart.", "Up to 9 eV, the mean ε₂, smoothed by 0.1 eV, has peaks of 7.8 at 3.1 eV, 9.4 at 4.3 eV and 6.7 at 7.7 eV.", "The mean index rises by 0.2790 from 656 to 486 nm, for an Abbe number of 7.3, which doesn't count, since the crystal absorbs at or near those wavelengths.", "Sunlight (AM1.5G) offers 14.7 mA/cm² above the band gap of 2.00 eV, of which a film 500 nm thick on a mirror, with no reflection at its front, absorbs 10.9 by direct transitions. With only the radiative loss of a perfect absorber with that gap, a film's efficiency would be 16.9%.", "The remaining notes are on the crystal's structure and ground state.", "The crystal's relaxation moved far from the starting structure.", "The crystal's strongest bonds, judged by their lengths, formed layers before its relaxation, and now form a three-dimensional network."]}, "run_times": {"this_property": ["HSE06 single point with band energies (12 atoms, 36 k-points, bands at 4 k-points): 34 s on 16 vCPUs (Intel Xeon).", "r²SCAN+rVV10 single point with independent-particle optics (12 atoms, 72 k-points, 103 bands, k·p interpolation between the k-points): 85 s on 4 vCPUs (Intel Xeon).", "r²SCAN+rVV10 single point with independent-particle optics (12 atoms, 72 k-points, 1 k-point for the optics, 21 empty bands): 38 s on 4 vCPUs (Intel Xeon).", "Together these used 17 vCPU-minutes."]}}